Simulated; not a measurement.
{"formula": "AlAsS3", "space_group": "C2/m", "property": "Bader charges", "method": {"name": "r²SCAN+rVV10, with Bader's analysis of the density", "program": "our DFT code", "known_error": "In our tests on over 100 crystals, our DFT code's and VASP's mean charges of an element differed by 0.01 e in the median, and by about 0.3 e at most, in perchlorates, where our DFT code's match a calculation with all the electrons."}, "notes": ["Sites are numbered by element in the order of the structure's list, and are given only where an element's atoms differ by 0.05 e or more.", "A Bader charge is not an oxidation state: in a salt it's usually smaller, and in an alloy it also counts how the atoms share the space.", "Our own script averages the atoms' charges, and gives any maximum of the density on a bond between two like atoms of a non-metal or metalloid to those atoms.", "The remaining notes are on the crystal's structure and ground state.", "The gap in r²SCAN+rVV10 is typically 20 to 30% too narrow, by our tests."], "caution": "The crystal's structure or ground state is in some doubt; see the notes after the results.", "structure": {"cell": {"a": 13.34, "b": 3.404, "c": 11.91, "beta": 126.68}, "sites": [["Al", "4i", 0.2398, 0, 0.3827], ["As", "4i", 0.2907, 0, 0.8881], ["S", "4i", 0.1245, 0, 0.4722], ["S", "4i", 0.3471, 0, 0.2534], ["S", "4i", 0.397, 0, 0.7976]], "relaxed_in": "r²SCAN+rVV10", "starting_structure": "a calculated one from the Alexandria database"}, "values": {"mean_charges_e": {"Al": 2.36, "As": 0.8, "S": -1.05}, "charges_of_unlike_sites_e": {"S1": -1.52, "S2": -0.62, "S3": -1.03}, "mean_basin_volumes_Å3": {"Al": 4.6, "As": 22.4, "S": 27.2}}, "ground_state": {"method": "r²SCAN+rVV10", "program": "our DFT code", "energy_above_hull_meV_per_atom": 50, "magnetic_order": "none"}, "notes_on_the_results": {"notes": ["The remaining notes are on the crystal's structure and ground state.", "The crystal's relaxation moved far from the starting structure."]}, "run_times": {"this_property": ["Our DFT code, r²SCAN+rVV10 single point with Bader charges (10 atoms, 225 k-points): 10 s on 16 vCPUs (AMD EPYC)."]}}